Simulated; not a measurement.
{"formula": "Hg2ZnS3", "space_group": "Cmc2_1", "property": "surface energy and band edges", "of": {"face": "(0 1 0)", "termination": "S, with Hg2ZnS2 at 0.21 Å beneath it as cut"}, "method": {"name": "r²SCAN on a slab, with HSE06 for the band edges that are marked so", "program": "dft", "known_error": "In our tests on ten faces, ionisation energies were on average 0.4 eV off in HSE06 and 0.8 in r²SCAN, and up to 1.1 and 1.7 too low (MgO), and seven faces' affinities 0.3 and 0.4 eV off on average, and up to 0.9 and 1.2; the surface energy is untested."}, "notes": ["The cut breaks 5.0 Hg–S (2.56 Å) and 2.5 Zn–S (2.34 Å) bonds per nm², for the two new faces together.", "The slab is bare and stoichiometric. A learned potential (PET-OMat) chose its cut and starting positions, from which r²SCAN relaxed it, with its middle held. A reconstruction may have been missed.", "The values leave out spin–orbit coupling."], "caution": "The crystal's structure or ground state is in some doubt; see the notes after the results.", "values": {"surface_energy_J_per_m2": 0.3, "ionisation_energy_eV": 5.97, "electron_affinity_eV": 5.33, "ionisation_energy_hse06_eV": 6.35, "electron_affinity_hse06_eV": 5.09, "gap_at_face_eV": 0.64, "tensile_surface_stress_averaged_over_directions_N_per_m": 0.0, "outer_atoms_move_out_from_slab_middle_A": {"S": 0.1}}, "structure": {"cell": {"a": 12.163, "b": 7.035, "c": 6.626}, "sites": [["Hg", "8b", 0.1621, 0.1712, 0], ["Zn", "4a", 0, 0.3397, 0.4985], ["S", "4a", 0, 0.3579, 0.8524], ["S", "8b", 0.1558, 0.1774, 0.3876]], "relaxed_in": "r²SCAN", "starting_structure": "a calculated one from the Alexandria database", "slab": {"atoms": 60, "thickness_A": 17.6, "surface_cell": {"a": 6.63, "b": 12.16, "gamma": 90.0}}}, "ground_state": {"method": "r²SCAN", "program": "dft", "energy_above_hull_meV_per_atom": 27, "magnetic_order": "none"}, "notes_on_the_results": {"notes": ["The remaining notes are on the crystal's structure and ground state.", "Without spin–orbit coupling, a narrow gap in r²SCAN of a compound of Sb, Te, Hg or Tl can be too wide as well as too narrow."]}, "run_times": {"this_property": ["The learned potential PET-OMat, first guess at the structure, which DFT may not use (12 atoms): 11 s on 4 vCPUs (AMD EPYC).", "The learned potential PET-OMat, screening and relaxations of candidate slabs, 3 runs (at most 128 atoms): from 41 s (1 face) to 3.9 min (12 faces) on 16 vCPUs (Intel Xeon), summing to 5.4 min.", "r²SCAN relaxation in a fixed cell, 8 runs (cell with vacuum): from 32 s (24 atoms, 16 k-points, 4 steps) to 82 s (60 atoms, 8 k-points, 6 steps) on 16 vCPUs (AMD EPYC), summing to 6.6 min.", "r²SCAN single point, 8 runs: from 26 s (12 atoms, 120 k-points) to 57 s (36 atoms, 6 k-points, cell with vacuum) on 4 vCPUs (AMD EPYC), summing to 5.2 min.", "r²SCAN single point, 8 runs (cell with vacuum): from 20 s (24 atoms, 20 k-points) to 57 s (60 atoms, 15 k-points) on 16 vCPUs (AMD EPYC), summing to 4.7 min.", "r²SCAN single point with band energies, 4 runs (cell with vacuum): from 45 s (36 atoms, 20 k-points, bands at 16 k-points) to 2.0 min (60 atoms, 15 k-points, bands at 14 k-points) on 16 vCPUs (AMD EPYC), summing to 5.0 min.", "r²SCAN single point with band energies (12 atoms, 64 k-points, bands at 1 k-point): 14 s on 4 vCPUs (AMD EPYC).", "HSE06 single point (12 atoms, 64 k-points): 37 s on 16 vCPUs (AMD EPYC).", "HSE06 single point, 4 runs (cell with vacuum): from 5.8 min (24 atoms, 9 k-points) to 14 min (36 atoms, 6 k-points) on 16 vCPUs (AMD EPYC), summing to 36 min.", "Together these used 16 vCPU-hours.", "These runs were for 4 cuts of its faces together."]}}